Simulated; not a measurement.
{"formula": "CaLa2Co", "space_group": "R3m", "property": "magnetic ground state among collinear orders", "method": {"name": "r²SCAN", "program": "dft", "known_error": "On metals with no moment on V to Ni or in an f shell in our tests, it told rightly whether a magnet has a net moment or is an antiferromagnet in 4 of 7, gave moments to 7 of 18 that have no magnetic order, and made weak magnets' moments several times too large. Its competing phases and elements may have used any of our builds. Put on one zero, their energies agreed within 0.13 meV per atom in nine of ten, but about one magnetic run in fifty ended in another state."}, "notes": ["The moments are spins alone, and a site's is that within a sphere whose radius is about 0.4 of its atom's shortest bond.", "A label such as La1 counts that element's sites, in the structure's order.", "r²SCAN puts the magnetic metals Cr, Fe and Co too low in energy beside many of their compounds, so one that has been made can seem unstable, most of all where that element is among its competing phases."], "structure": {"cell": {"a": 4.013, "c": 29.563}, "sites": [["Ca", "3a", 0, 0, 0], ["La", "3a", 0, 0, 0.219], ["La", "3a", 0, 0, 0.4511], ["Co", "3a", 0, 0, 0.836]], "relaxed_in": "r²SCAN", "starting_structure": "a calculated one from the Alexandria database"}, "values": {"magnetic_order": "antiferromagnetic", "kind_of_order_is_decided_in_this_method": false, "net_moment_μB_per_formula_unit": 0.0, "site_moments_μB": {"Ca": [0.06, -0.06], "La1": [0.03, -0.03], "La2": [0.03, -0.03], "Co": [0.02, -0.02]}}, "ground_state": {"method": "r²SCAN", "program": "dft", "energy_above_hull_meV_per_atom": null}, "notes_on_the_results": {"notes": ["The magnetic order is undecided, since the lowest states are too close to rank with confidence. One of them has a net moment of 0.4 μB per formula unit, and the values are for another. Spins are parallel out to 8.03 Å, and opposed in all of the Ca–Ca pairs at 10.12 Å and in none at 10.62 Å. Each spin is spread over several atoms or lies between them. The spin density's absolute value adds up to 1.04 μB per formula unit, and the moments within atomic spheres, without their signs, to 0.13. The state that counts as parallel spins has a net moment of 0.36 μB per formula unit, though part of that state's own spin density is opposed, so that its absolute value adds up to 1.03. DFT often gives a metal weak moments that the real one lacks, so this one's may not be real.", "This is the lowest state found from 13 collinear starts. With the two compared states relaxed and with the full k-points, this state lies 6.2 meV per Ca below parallel spins. Most of the moment lies outside the spheres of the atoms that count as magnetic, so these energies aren't couplings between those atoms' spins."]}}